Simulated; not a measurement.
{"formula": "YAu", "space_group": "Pm-3m", "property": "relaxed structure and ground state", "method": {"name": "rVV10", "program": "VASP 6.6.1", "in_general": "The crystal is relaxed with density functional theory in VASP, a plane-wave PAW code, using rVV10, a nonlocal van der Waals functional, with spin. DFT starts from a learned potential's guess (PET-MAD or PET-OMat) where that lies near the starting structure, and from the starting structure too where the guess goes far. A few collinear magnetic orders are tried wherever a moment survives, and the relaxation keeps the starting symmetry unless such an order lowers it. All this is at 0 K, for perfectly ordered crystals, without zero-point energy, spin–orbit coupling or a Hubbard U. VASP gives the energies, forces and stresses, and our own optimiser moves the atoms and the cell, with the stress corrected for the finite cutoff."}, "structure": {"cell": {"a": 3.626}, "sites": [["Y", "1a", 0, 0, 0], ["Au", "1b", 0.5, 0.5, 0.5]], "relaxed_in": "rVV10", "starting_structure": "a measured one from the Crystallography Open Database", "before_relaxation": {"space_group": "Pm-3m", "cell": {"a": 3.559}, "sites": [["Y", "1a", 0, 0, 0], ["Au", "1b", 0.5, 0.5, 0.5]]}}, "values": {"volume_Å3_per_atom": 23.84, "density_g_per_cm3": 9.95, "formation_energy_eV_per_atom": -0.882, "band_gap_eV": 0.0, "magnetic_order": "none"}, "measured": ["Measured at an unlisted temperature: a = 3.559 Å (Chao et al., Journal of Applied Physics, 1963; COD 1510318). The relaxed volume is 5.8% larger."], "notes_on_the_results": {"notes": ["Relaxed YAu: space group Pm-3m, 2 atoms in the primitive cell, 23.84 Å³ per atom, 9.95 g/cm³", "Neighbours: Y has 8 Au at 3.14 Å and 6 Y at 3.63 Å. Au has 8 Y at 3.14 Å [cube]. The shortest Au–Au distance is 3.63 Å.", "Formation energy: −0.882 eV per atom, from hcp Y (space group P6_3/mmc) and fcc Au (space group Fm-3m).", "Magnetism: no moments. No lower state came from starting with parallel or opposed spins.", "Band gap (rVV10): none, so it is a metal. The density of states at the Fermi level, averaged over about 0.1 eV, is 0.59 per eV per atom."]}, "run_times": {"this_calculation": ["VASP, rVV10 single point, 6 runs (light settings): from 16 s (2 atoms, 864 k-points) to 1.7 min (4 atoms, 432 k-points, spin-polarised) on 16 vCPUs, summing to 4.8 min.", "The learned potential PET-OMat, finite-difference Hessian to precondition DFT's relaxation, 2 runs (2 atoms): 7 to 9 s each on 4 vCPUs (Intel Xeon).", "VASP, rVV10 relaxation, 2 runs (2 atoms, 3 steps): 52 s (11×11×11 k-mesh) and 97 s (2,916 k-points) on 16 vCPUs (AMD EPYC).", "VASP, rVV10 single point with band energies (2 atoms, 11×11×11 k-mesh, bands at 91 k-points): 39 s on 16 vCPUs (Intel Xeon).", "Together these used 2.1 vCPU-hours."]}}